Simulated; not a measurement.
{"formula": "SrRh2P2", "space_group": "I4/mmm", "property": "core-level binding energy in X-ray photoemission", "of": {"line": "Rh 3d5/2"}, "method": {"name": "HSE06 without the valence electrons' spin–orbit coupling, with a core electron lifted to the Fermi level on one atom in a supercell of 45 atoms, and the valence electrons relaxed (ΔSCF)", "program": "dft", "known_error": "In our tests without moments, this calculation in HSE06 put 15 measured lines of elements past Ti too low by 0.4 to 2.8 eV, so only differences between one element's crystals should be set against measurements."}, "notes": ["The energies are the calculation's own, with no measured line to set their scale. In the supercell, the DFT code's search for a lower state of the electrons was off. Satellites, vibrations and surfaces are left out.", "The remaining notes are on the crystal's structure and ground state.", "A real form can lie above another if it is made at high pressure or temperature. DFT can also misrank two forms, as r²SCAN puts rutile above anatase, and hcp Co above bcc."], "structure": {"cell": {"a": 3.927, "c": 11.966}, "sites": [["Sr", "2a", 0, 0, 0], ["Rh", "4d", 0, 0.5, 0.25], ["P", "4e", 0, 0, 0.3574]], "relaxed_in": "r²SCAN", "starting_structure": "a calculated one from the Materials Project"}, "values": {"binding_energy_from_the_fermi_level_eV": 306.11, "counted_from": "the Fermi level"}, "ground_state": {"method": "r²SCAN", "program": "dft", "energy_above_hull_meV_per_atom": 50, "magnetic_order": "none"}, "notes_on_the_results": {"notes": ["The same calculation in plain r²SCAN gives 308.21 eV. Part of that difference is the core's own, and alike in all of the element's crystals.", "The remaining notes are on the crystal's structure and ground state.", "The crystal lies 50 meV per atom above another structure of this formula, one built by analogy with a form of SrIr₂P₂, in space group P3_221."]}, "run_times": {"this_property": ["HSE06 single point (5 atoms, 243 k-points): 8 s on 16 vCPUs (AMD EPYC).", "HSE06 ΔSCF core-level binding energy from a ground state and a spin-polarised core-hole run (45 atoms, 3×3×3 k-mesh): 21 min on 32 vCPUs (Intel Xeon).", "r²SCAN single point (5 atoms, 243 k-points): 7 s on 4 vCPUs (Intel Xeon).", "r²SCAN ΔSCF core-level binding energy from a ground state and a spin-polarised core-hole run (45 atoms, 3×3×3 k-mesh): 73 s on 16 vCPUs (AMD EPYC).", "Together these used 12 vCPU-hours."]}}